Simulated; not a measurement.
{"material": "amorphous P₂Si₂O₉ on Ge", "family": "amorphous insulators on silicon, germanium and other cubic channels", "design": {"channel": "Ge", "host": "Si", "guest": "P", "share": 0.5, "nitrogen": 0}, "what": "one periodic stack of amorphous P₂Si₂O₉ and Ge(001), with two interfaces", "formula": "Ge88O115P22Si22", "method": "A stack is periodic, with two abrupt interfaces on Ge(001), and has no native oxide, interlayer, hydrogen or fixed charge. The insulator has just enough extra anions to take the electrons of the faces' cut bonds. The insulator was melted and quenched between the faces by the learned potential PET-MAD, with every mass set to 25 u, under restraints that keep the channel whole, its back bonds free of anions, the anions apart and the film unpolarised. Then r²SCAN relaxed it for up to about eight steps at one k-point, with the channel's inner planes held, and lined up the two sides by the potentials at their atoms. The insulator's edges are medians over 6 cells of the glass alone, which PET-MAD quenched and r²SCAN relaxed. They are from PBE0 with 1/ε∞ of exact exchange, in one snapshot of PET-MAD's zero-point and 300 K vibrations. The channel's edges are HSE06's at r²SCAN's lattice, with the valence edge raised as spin–orbit coupling raises r²SCAN's. The code is our DFT code, but for the channel's lattice and spin–orbit shift and the glass's ε∞, which are VASP's.", "check_against_measurements": {"summary": "This method failed its check, against internal photoemission from one group on 12 channels and photoemission from seven groups on silicon. Between channels, a change in the insulator's conduction edge over the channel's valence edge was 0.68 eV off (root mean square), where 0.5 was allowed and predicting no change gives 0.70. A change of insulator was 0.69 eV off for electrons, against 0.64, and 0.87 for holes, against 0.92. Without silica, both were about twice as far off as predicting no change. Against internal photoemission, the conduction edges of insulators other than silica lay 0.5 eV too low on silicon, on average, and 0.5 eV too high on germanium. Barriers for holes were 0.7 eV too high on average, and Al₂O₃'s and HfO₂'s on silicon 0.9 to 2.3 eV too high. Nine of the alloy channels weren't compared, SiGe among them. The channel's gap, which the barrier for electrons subtracts, is unchecked, as are the density, the permittivity and the bonds.", "properties": {}}, "caveats": ["The potential feels no long-range field, and it sets where the ions near the interface end up, and so the interface's dipole. Melting eight pairs again in r²SCAN moved their mean barriers by up to 0.7 eV, and the standard errors leave that out.", "A stack has a gap if r²SCAN gives it over 0.3 eV at its one k-point. The others are averaged in, and the mean is unsound if they are the majority.", "By our own rule, a cell is partly crystallised if its cations' strongest Bragg peak is over half a perfect crystal's. Glassy ones have 0.15 to 0.4 of it, and some lie between.", "The hybrid's gaps of these glasses can miss those of real films by about 2 eV either way. Silica's is 9.9 eV against a measured 8.9 (Afanas'ev and Stesmans, 2000)."], "this_stack": {"electron_barrier_ev": 3.09, "hole_barrier_ev": 5.494, "r2scan_gap_at_one_k_point_ev": 0.474}, "mean_of_all_stacks": {"electron_barrier_ev": 4.149, "hole_barrier_ev": 4.437, "percent_with_a_gap": 70.0}, "partly_crystallised": false, "strongest_bragg_peak_of_the_cations": 0.202, "mean_atom_of_the_channel_faces": {"bonds_to_insulator_anions": 2.25, "bonds_to_insulator_cations": 0.0, "bonds_along_the_face": 0.0, "share_with_under_four_bonds": 0.062}, "largest_force_left_ev_angstrom": 0.192, "quench_ps": 13.8, "structure_from_learned_potential": {"lattice_angstrom": [[11.361, 0.0, 0.0], [0.0, 11.361, 0.0], [0.0, 0.0, 35.302]], "sites_fractional": [["Ge", 0.0494, 0.0415, 0.3975], ["Ge", 0.2628, 0.2404, 0.3954], ["Ge", 0.0293, 0.5171, 0.3846], ["Ge", 0.2199, 0.7323, 0.3961], ["Ge", 0.5339, 0.0125, 0.4015], ["Ge", 0.7371, 0.2349, 0.4103], ["Ge", 0.4385, 0.4402, 0.4332], ["Ge", 0.7562, 0.7024, 0.3957], ["Ge", 0.1455, 0.369, 0.3549], ["Ge", 0.3962, 0.1218, 0.3583], ["Ge", 0.132, 0.8856, 0.3567], ["Ge", 0.3852, 0.6115, 0.37], ["Ge", 0.6352, 0.4337, 0.3853], ["Ge", 0.8771, 0.1318, 0.3653], ["Ge", 0.6386, 0.8628, 0.3643], ["Ge", 0.8834, 0.621, 0.3489], ["Ge", 0.9993, 0.2506, 0.3217], ["Ge", 0.2606, 0.0054, 0.3198], ["Ge", 0.0072, 0.7612, 0.3182], ["Ge", 0.263, 0.5099, 0.3208], ["Ge", 0.5192, 0.2678, 0.3248], ["Ge", 0.7555, 0.9989, 0.3239], ["Ge", 0.4984, 0.7472, 0.3252], ["Ge", 0.7408, 0.4892, 0.3217], ["Ge", 0.125, 0.125, 0.2816], ["Ge", 0.375, 0.375, 0.2816], ["Ge", 0.125, 0.625, 0.2816], ["Ge", 0.375, 0.875, 0.2816], ["Ge", 0.625, 0.125, 0.2816], ["Ge", 0.875, 0.375, 0.2816], ["Ge", 0.625, 0.625, 0.2816], ["Ge", 0.875, 0.875, 0.2816], ["Ge", 0.0, 0.0, 0.2414], ["Ge", 0.25, 0.25, 0.2414], ["Ge", 0.0, 0.5, 0.2414], ["Ge", 0.25, 0.75, 0.2414], ["Ge", 0.5, 0.0, 0.2414], ["Ge", 0.75, 0.25, 0.2414], ["Ge", 0.5, 0.5, 0.2414], ["Ge", 0.75, 0.75, 0.2414], ["Ge", 0.125, 0.375, 0.2011], ["Ge", 0.375, 0.125, 0.2011], ["Ge", 0.125, 0.875, 0.2011], ["Ge", 0.375, 0.625, 0.2011], ["Ge", 0.625, 0.375, 0.2011], ["Ge", 0.875, 0.125, 0.2011], ["Ge", 0.625, 0.875, 0.2011], ["Ge", 0.875, 0.625, 0.2011], ["Ge", 0.0, 0.25, 0.1609], ["Ge", 0.25, 0.0, 0.1609], ["Ge", 0.0, 0.75, 0.1609], ["Ge", 0.25, 0.5, 0.1609], ["Ge", 0.5, 0.25, 0.1609], ["Ge", 0.75, 0.0, 0.1609], ["Ge", 0.5, 0.75, 0.1609], ["Ge", 0.75, 0.5, 0.1609], ["Ge", 0.125, 0.125, 0.1207], ["Ge", 0.375, 0.375, 0.1207], ["Ge", 0.125, 0.625, 0.1207], ["Ge", 0.375, 0.875, 0.1207], ["Ge", 0.625, 0.125, 0.1207], ["Ge", 0.875, 0.375, 0.1207], ["Ge", 0.625, 0.625, 0.1207], ["Ge", 0.875, 0.875, 0.1207], ["Ge", 0.9951, 0.006, 0.0798], ["Ge", 0.2551, 0.2532, 0.0768], ["Ge", 0.9925, 0.5035, 0.0792], ["Ge", 0.2586, 0.7446, 0.0824], ["Ge", 0.4953, 0.0056, 0.0786], ["Ge", 0.7559, 0.2484, 0.0776], ["Ge", 0.5094, 0.4896, 0.0825], ["Ge", 0.7557, 0.7446, 0.0792], ["Ge", 0.1302, 0.3994, 0.0375], ["Ge", 0.3757, 0.1241, 0.0332], ["Ge", 0.1295, 0.8735, 0.047], ["Ge", 0.3925, 0.6223, 0.0445], ["Ge", 0.6489, 0.3944, 0.0403], ["Ge", 0.8847, 0.1316, 0.032], ["Ge", 0.6276, 0.8763, 0.0421], ["Ge", 0.893, 0.6391, 0.035], ["Ge", 0.0503, 0.2481, 0.9923], ["Ge", 0.1996, 0.0067, 0.9961], ["Ge", 0.0116, 0.8231, 0.991], ["Ge", 0.2368, 0.5696, 0.0012], ["Ge", 0.5144, 0.2735, 0.0013], ["Ge", 0.7647, 0.9728, 0.9988], ["Ge", 0.5337, 0.7216, 0.0033], ["Ge", 0.7537, 0.5384, 0.9881], ["O", 0.8401, 0.7992, 0.9096], ["O", 0.3266, 0.2138, 0.6455], ["Si", 0.6925, 0.3073, 0.9366], ["O", 0.2267, 0.07, 0.6968], ["O", 0.7035, 0.5849, 0.673], ["O", 0.4596, 0.6489, 0.5578], ["O", 0.3433, 0.3137, 0.432], ["O", 0.4883, 0.8192, 0.5056], ["O", 0.0712, 0.9535, 0.9697], ["P", 0.1591, 0.2865, 0.911], ["O", 0.7025, 0.469, 0.7335], ["P", 0.3138, 0.8404, 0.8747], ["Si", 0.3607, 0.4327, 0.9418], ["O", 0.1615, 0.292, 0.6891], ["Si", 0.5274, 0.4247, 0.8773], ["P", 0.2382, 0.4931, 0.4962], ["O", 0.662, 0.7516, 0.5528], ["P", 0.8617, 0.1527, 0.8886], ["O", 0.2325, 0.737, 0.9822], ["O", 0.6707, 0.9323, 0.88], ["Si", 0.8533, 0.3139, 0.6276], ["O", 0.3048, 0.1481, 0.8431], ["P", 0.2285, 0.2667, 0.5408], ["O", 0.1869, 0.9501, 0.4946], ["P", 0.9535, 0.8543, 0.8097], ["O", 0.9575, 0.7493, 0.8376], ["O", 0.8731, 0.0228, 0.9034], ["O", 0.5282, 0.2607, 0.6064], ["O", 0.4131, 0.0246, 0.5032], ["Si", 0.9306, 0.6061, 0.8445], ["O", 0.7334, 0.3157, 0.7849], ["O", 0.7635, 0.264, 0.7126], ["O", 0.6068, 0.3836, 0.6565], ["P", 0.7492, 0.6618, 0.5339], ["O", 0.4027, 0.1075, 0.9065], ["O", 0.4196, 0.0723, 0.5921], ["O", 0.1279, 0.1232, 0.7571], ["O", 0.8155, 0.7474, 0.5068], ["O", 0.0286, 0.9619, 0.4397], ["O", 0.0963, 0.2913, 0.5481], ["O", 0.7149, 0.0569, 0.7864], ["O", 0.4852, 0.9329, 0.4443], ["O", 0.9488, 0.301, 0.6599], ["O", 0.9573, 0.4403, 0.4257], ["O", 0.0643, 0.3058, 0.9405], ["O", 0.4428, 0.3315, 0.8565], ["O", 0.545, 0.4128, 0.4713], ["P", 0.7087, 0.3268, 0.7443], ["O", 0.9968, 0.3053, 0.7399], ["O", 0.7239, 0.354, 0.5144], ["O", 0.7915, 0.2145, 0.9203], ["O", 0.017, 0.4915, 0.8371], ["Si", 0.2815, 0.0105, 0.5201], ["O", 0.8207, 0.5917, 0.5594], ["O", 0.1785, 0.1529, 0.9005], ["O", 0.2472, 0.965, 0.8777], ["O", 0.2236, 0.8139, 0.4391], ["O", 0.7372, 0.227, 0.6287], ["Si", 0.0337, 0.22, 0.7749], ["O", 0.7062, 0.9623, 0.9516], ["O", 0.8584, 0.8482, 0.9927], ["P", 0.3733, 0.9418, 0.5946], ["O", 0.5532, 0.9176, 0.8136], ["O", 0.6225, 0.1302, 0.4177], ["O", 0.5988, 0.5588, 0.605], ["P", 0.9084, 0.6878, 0.9245], ["O", 0.5365, 0.4475, 0.5466], ["O", 0.807, 0.226, 0.4563], ["P", 0.784, 0.5457, 0.7074], ["O", 0.618, 0.6143, 0.9794], ["O", 0.0307, 0.7873, 0.483], ["P", 0.6089, 0.2501, 0.6438], ["O", 0.3094, 0.9372, 0.9635], ["O", 0.4467, 0.765, 0.9607], ["O", 0.9266, 0.145, 0.7912], ["O", 0.5608, 0.3076, 0.7396], ["O", 0.4442, 0.4857, 0.9089], ["O", 0.8997, 0.5021, 0.6975], ["Si", 0.8262, 0.0797, 0.8137], ["O", 0.1308, 0.4543, 0.4679], ["O", 0.267, 0.5319, 0.9533], ["O", 0.2823, 0.7795, 0.9143], ["O", 0.3072, 0.2672, 0.5754], ["O", 0.7918, 0.5798, 0.8534], ["P", 0.9946, 0.4665, 0.4662], ["O", 0.8206, 0.6096, 0.9438], ["O", 0.3381, 0.523, 0.4696], ["P", 0.4631, 0.2218, 0.7495], ["O", 0.1999, 0.5736, 0.5255], ["O", 0.373, 0.231, 0.7181], ["Si", 0.5786, 0.0477, 0.7966], ["Si", 0.3967, 0.2043, 0.6071], ["O", 0.6767, 0.5743, 0.4099], ["O", 0.6893, 0.6594, 0.7926], ["O", 0.9003, 0.1916, 0.5256], ["P", 0.2958, 0.0937, 0.8844], ["O", 0.3886, 0.4798, 0.5992], ["P", 0.125, 0.4099, 0.8326], ["Si", 0.119, 0.8778, 0.4626], ["O", 0.9677, 0.6231, 0.8914], ["O", 0.9735, 0.2054, 0.8776], ["O", 0.0356, 0.0894, 0.5727], ["O", 0.2383, 0.1491, 0.5208], ["P", 0.4878, 0.5298, 0.5791], ["O", 0.1521, 0.148, 0.4158], ["O", 0.7608, 0.4024, 0.962], ["O", 0.8567, 0.8072, 0.7774], ["Si", 0.9104, 0.7232, 0.4736], ["O", 0.0825, 0.9187, 0.7219], ["P", 0.812, 0.6782, 0.774], ["Si", 0.0219, 0.2626, 0.6967], ["Si", 0.2704, 0.202, 0.6868], ["Si", 0.8323, 0.2825, 0.4964], ["O", 0.1769, 0.1576, 0.9845], ["P", 0.1084, 0.0423, 0.7195], ["O", 0.6066, 0.7293, 0.8558], ["O", 0.6359, 0.3633, 0.8985], ["O", 0.8717, 0.9494, 0.8283], ["O", 0.6709, 0.5844, 0.5055], ["O", 0.5739, 0.5105, 0.8439], ["O", 0.4835, 0.8731, 0.5787], ["O", 0.2348, 0.4606, 0.8194], ["Si", 0.6653, 0.6152, 0.8373], ["O", 0.2829, 0.9419, 0.5602], ["O", 0.9476, 0.5837, 0.4793], ["O", 0.9208, 0.2839, 0.5877], ["O", 0.0649, 0.8978, 0.7961], ["O", 0.9444, 0.375, 0.4928], ["O", 0.6338, 0.99, 0.4967], ["Si", 0.6179, 0.449, 0.5082], ["O", 0.0856, 0.299, 0.8095], ["O", 0.5355, 0.1386, 0.8287], ["O", 0.7797, 0.1434, 0.8525], ["O", 0.4457, 0.8755, 0.879], ["O", 0.6012, 0.2288, 0.961], ["O", 0.4253, 0.3852, 0.9788], ["P", 0.3183, 0.8042, 0.9568], ["O", 0.5611, 0.163, 0.6697], ["Si", 0.4221, 0.2228, 0.8301], ["O", 0.0123, 0.1178, 0.6975], ["O", 0.5072, 0.0937, 0.7574], ["O", 0.3979, 0.2623, 0.7858], ["O", 0.1075, 0.628, 0.4097], ["O", 0.8495, 0.7482, 0.4338], ["Si", 0.5708, 0.8647, 0.8564], ["P", 0.5172, 0.9458, 0.4872], ["O", 0.2827, 0.3222, 0.9244], ["O", 0.2721, 0.3619, 0.513], ["O", 0.3267, 0.9018, 0.6303], ["O", 0.0128, 0.7255, 0.9497], ["P", 0.9855, 0.2005, 0.5605], ["O", 0.9004, 0.5954, 0.791], ["O", 0.7997, 0.444, 0.6222], ["Si", 0.7703, 0.9259, 0.9128], ["Si", 0.6774, 0.4955, 0.6378], ["Si", 0.5223, 0.7743, 0.5484], ["O", 0.2789, 0.7703, 0.8426], ["O", 0.7883, 0.6671, 0.7307], ["O", 0.1379, 0.3617, 0.8756]]}, "structure_after_r2scan": {"lattice_angstrom": [[11.361, 0.0, 0.0], [0.0, 11.361, 0.0], [0.0, 0.0, 35.302]], "sites_fractional": [["Ge", 0.0366, 0.0286, 0.3962], ["Ge", 0.2491, 0.2266, 0.4029], ["Ge", 0.029, 0.5125, 0.3858], ["Ge", 0.2197, 0.7267, 0.399], ["Ge", 0.5273, 0.0002, 0.4008], ["Ge", 0.7238, 0.2254, 0.41], ["Ge", 0.4215, 0.4117, 0.4427], ["Ge", 0.7385, 0.6858, 0.3964], ["Ge", 0.1473, 0.3626, 0.3583], ["Ge", 0.3856, 0.1186, 0.3624], ["Ge", 0.1335, 0.8793, 0.3569], ["Ge", 0.3932, 0.6044, 0.3699], ["Ge", 0.629, 0.4203, 0.3775], ["Ge", 0.8712, 0.1288, 0.3641], ["Ge", 0.6331, 0.8542, 0.3634], ["Ge", 0.8822, 0.6196, 0.3518], ["Ge", 0.9988, 0.2505, 0.3222], ["Ge", 0.2586, 0.0041, 0.3199], ["Ge", 0.0049, 0.7578, 0.3188], ["Ge", 0.2606, 0.5085, 0.3218], ["Ge", 0.5102, 0.2629, 0.3263], ["Ge", 0.7505, 0.9956, 0.3235], ["Ge", 0.4909, 0.7432, 0.3236], ["Ge", 0.7451, 0.4905, 0.3206], ["Ge", 0.125, 0.125, 0.2816], ["Ge", 0.375, 0.375, 0.2816], ["Ge", 0.125, 0.625, 0.2816], ["Ge", 0.375, 0.875, 0.2816], ["Ge", 0.625, 0.125, 0.2816], ["Ge", 0.875, 0.375, 0.2816], ["Ge", 0.625, 0.625, 0.2816], ["Ge", 0.875, 0.875, 0.2816], ["Ge", 0.0, 0.0, 0.2414], ["Ge", 0.25, 0.25, 0.2414], ["Ge", 0.0, 0.5, 0.2414], ["Ge", 0.25, 0.75, 0.2414], ["Ge", 0.5, 0.0, 0.2414], ["Ge", 0.75, 0.25, 0.2414], ["Ge", 0.5, 0.5, 0.2414], ["Ge", 0.75, 0.75, 0.2414], ["Ge", 0.125, 0.375, 0.2011], ["Ge", 0.375, 0.125, 0.2011], ["Ge", 0.125, 0.875, 0.2011], ["Ge", 0.375, 0.625, 0.2011], ["Ge", 0.625, 0.375, 0.2011], ["Ge", 0.875, 0.125, 0.2011], ["Ge", 0.625, 0.875, 0.2011], ["Ge", 0.875, 0.625, 0.2011], ["Ge", 0.0, 0.25, 0.1609], ["Ge", 0.25, 0.0, 0.1609], ["Ge", 0.0, 0.75, 0.1609], ["Ge", 0.25, 0.5, 0.1609], ["Ge", 0.5, 0.25, 0.1609], ["Ge", 0.75, 0.0, 0.1609], ["Ge", 0.5, 0.75, 0.1609], ["Ge", 0.75, 0.5, 0.1609], ["Ge", 0.125, 0.125, 0.1207], ["Ge", 0.375, 0.375, 0.1207], ["Ge", 0.125, 0.625, 0.1207], ["Ge", 0.375, 0.875, 0.1207], ["Ge", 0.625, 0.125, 0.1207], ["Ge", 0.875, 0.375, 0.1207], ["Ge", 0.625, 0.625, 0.1207], ["Ge", 0.875, 0.875, 0.1207], ["Ge", 0.9922, 0.0072, 0.0808], ["Ge", 0.2548, 0.2522, 0.0774], ["Ge", 0.9901, 0.506, 0.0801], ["Ge", 0.2533, 0.7482, 0.0835], ["Ge", 0.4923, 0.0059, 0.0794], ["Ge", 0.7506, 0.2516, 0.0783], ["Ge", 0.507, 0.4911, 0.0832], ["Ge", 0.7568, 0.743, 0.079], ["Ge", 0.1251, 0.3965, 0.0398], ["Ge", 0.3668, 0.1177, 0.0339], ["Ge", 0.1231, 0.8742, 0.0483], ["Ge", 0.3874, 0.6247, 0.0469], ["Ge", 0.6358, 0.3881, 0.0399], ["Ge", 0.8753, 0.1304, 0.0332], ["Ge", 0.6214, 0.8737, 0.0433], ["Ge", 0.8932, 0.637, 0.034], ["Ge", 0.0403, 0.2451, 0.9971], ["Ge", 0.195, 0.005, 0.9995], ["Ge", 0.0069, 0.8206, 0.9927], ["Ge", 0.2382, 0.5579, 0.0042], ["Ge", 0.498, 0.2678, 0.0036], ["Ge", 0.7574, 0.9697, 0.0008], ["Ge", 0.5268, 0.7186, 0.0052], ["Ge", 0.7432, 0.526, 0.9933], ["O", 0.8155, 0.7899, 0.9122], ["O", 0.3002, 0.1663, 0.649], ["Si", 0.6744, 0.3027, 0.9373], ["O", 0.1876, 0.0456, 0.7021], ["O", 0.665, 0.5676, 0.6784], ["O", 0.4385, 0.6221, 0.5563], ["O", 0.3147, 0.2869, 0.4441], ["O", 0.4521, 0.7977, 0.5041], ["O", 0.0703, 0.9502, 0.9711], ["P", 0.1302, 0.2811, 0.9144], ["O", 0.664, 0.4585, 0.7399], ["P", 0.2884, 0.8351, 0.8792], ["Si", 0.3402, 0.4216, 0.9441], ["O", 0.1327, 0.2682, 0.6883], ["Si", 0.508, 0.4112, 0.8784], ["P", 0.2172, 0.4874, 0.5028], ["O", 0.6301, 0.742, 0.5516], ["P", 0.8365, 0.1427, 0.8904], ["O", 0.2236, 0.7257, 0.9864], ["O", 0.646, 0.9217, 0.8833], ["Si", 0.8193, 0.301, 0.6299], ["O", 0.2723, 0.1411, 0.8479], ["P", 0.1996, 0.2523, 0.5458], ["O", 0.1309, 0.9543, 0.4941], ["P", 0.9262, 0.848, 0.8116], ["O", 0.924, 0.7444, 0.8398], ["O", 0.8506, 0.0124, 0.9041], ["O", 0.4956, 0.2317, 0.6115], ["O", 0.3643, 0.9974, 0.4947], ["Si", 0.9028, 0.5995, 0.8473], ["O", 0.6832, 0.3062, 0.7917], ["O", 0.7317, 0.2538, 0.7205], ["O", 0.5701, 0.3668, 0.6594], ["P", 0.7227, 0.6476, 0.5381], ["O", 0.3726, 0.104, 0.9111], ["O", 0.3904, 0.0457, 0.5907], ["O", 0.0904, 0.1097, 0.7609], ["O", 0.8022, 0.7271, 0.5132], ["O", 0.9969, 0.9354, 0.4345], ["O", 0.0676, 0.2734, 0.5548], ["O", 0.6815, 0.0509, 0.7887], ["O", 0.4835, 0.9122, 0.4435], ["O", 0.9161, 0.2893, 0.6622], ["O", 0.9497, 0.4369, 0.427], ["O", 0.0381, 0.3007, 0.9445], ["O", 0.4209, 0.3203, 0.8575], ["O", 0.5255, 0.3775, 0.4822], ["P", 0.6683, 0.3162, 0.7506], ["O", 0.9745, 0.2981, 0.7411], ["O", 0.7233, 0.343, 0.5193], ["O", 0.7697, 0.2025, 0.923], ["O", 0.9882, 0.484, 0.8394], ["Si", 0.2409, 0.9983, 0.5167], ["O", 0.7797, 0.5824, 0.5683], ["O", 0.1483, 0.1464, 0.9051], ["O", 0.219, 0.958, 0.8837], ["O", 0.2057, 0.8105, 0.4424], ["O", 0.7054, 0.2119, 0.6335], ["Si", 0.0024, 0.2144, 0.7772], ["O", 0.6892, 0.9584, 0.9546], ["O", 0.8543, 0.8522, 0.9925], ["P", 0.3331, 0.9186, 0.5915], ["O", 0.5292, 0.902, 0.8164], ["O", 0.616, 0.1155, 0.4188], ["O", 0.5579, 0.5532, 0.6125], ["P", 0.8941, 0.6846, 0.9274], ["O", 0.5399, 0.4271, 0.5557], ["O", 0.7862, 0.2164, 0.4578], ["P", 0.7463, 0.53, 0.7124], ["O", 0.6107, 0.6092, 0.9832], ["O", 0.0074, 0.7681, 0.4824], ["P", 0.5768, 0.2321, 0.6485], ["O", 0.3062, 0.9251, 0.9684], ["O", 0.4352, 0.7492, 0.9621], ["O", 0.8893, 0.147, 0.7927], ["O", 0.5222, 0.2933, 0.7426], ["O", 0.4292, 0.4676, 0.9119], ["O", 0.8609, 0.4833, 0.7028], ["Si", 0.7936, 0.0752, 0.8154], ["O", 0.1185, 0.4493, 0.4715], ["O", 0.2522, 0.5263, 0.9553], ["O", 0.2649, 0.7714, 0.9184], ["O", 0.2732, 0.2426, 0.5817], ["O", 0.7643, 0.5735, 0.8573], ["P", 0.9825, 0.4522, 0.4681], ["O", 0.816, 0.6051, 0.9494], ["O", 0.326, 0.5081, 0.48], ["P", 0.4272, 0.2042, 0.7523], ["O", 0.1699, 0.5689, 0.5304], ["O", 0.3368, 0.2093, 0.7209], ["Si", 0.5465, 0.0327, 0.7992], ["Si", 0.3659, 0.1723, 0.6096], ["O", 0.6512, 0.5571, 0.4059], ["O", 0.6634, 0.6602, 0.7972], ["O", 0.8829, 0.173, 0.5277], ["P", 0.2656, 0.0875, 0.8893], ["O", 0.3605, 0.4568, 0.5977], ["P", 0.0955, 0.4016, 0.8357], ["Si", 0.0877, 0.8648, 0.4613], ["O", 0.9466, 0.6183, 0.893], ["O", 0.9469, 0.1966, 0.8787], ["O", 0.0009, 0.0759, 0.5811], ["O", 0.2137, 0.1398, 0.5233], ["P", 0.4648, 0.5105, 0.5814], ["O", 0.1338, 0.1309, 0.419], ["O", 0.7443, 0.3984, 0.9615], ["O", 0.8348, 0.7986, 0.778], ["Si", 0.8872, 0.6997, 0.4774], ["O", 0.0306, 0.9069, 0.7274], ["P", 0.7844, 0.6715, 0.7771], ["Si", 0.9922, 0.2499, 0.6981], ["Si", 0.2373, 0.1729, 0.6891], ["Si", 0.8214, 0.2669, 0.4977], ["O", 0.164, 0.1566, 0.9877], ["P", 0.0665, 0.028, 0.724], ["O", 0.5749, 0.7185, 0.8611], ["O", 0.6214, 0.3524, 0.8975], ["O", 0.842, 0.9441, 0.8282], ["O", 0.6531, 0.5652, 0.5088], ["O", 0.5478, 0.502, 0.8455], ["O", 0.4403, 0.8424, 0.5781], ["O", 0.2073, 0.4506, 0.8238], ["Si", 0.6378, 0.6088, 0.8412], ["O", 0.2488, 0.9255, 0.5562], ["O", 0.9263, 0.5608, 0.4853], ["O", 0.882, 0.2694, 0.5896], ["O", 0.041, 0.8897, 0.8007], ["O", 0.9403, 0.3491, 0.492], ["O", 0.5842, 0.9787, 0.506], ["Si", 0.6079, 0.4266, 0.5144], ["O", 0.0561, 0.292, 0.8118], ["O", 0.4993, 0.1198, 0.8317], ["O", 0.7504, 0.1345, 0.8551], ["O", 0.4196, 0.8751, 0.8819], ["O", 0.5771, 0.2303, 0.9611], ["O", 0.3964, 0.3745, 0.9827], ["P", 0.308, 0.7936, 0.9607], ["O", 0.536, 0.1485, 0.6767], ["Si", 0.3908, 0.2098, 0.8331], ["O", 0.9758, 0.1059, 0.7009], ["O", 0.4726, 0.0767, 0.7602], ["O", 0.3616, 0.2441, 0.7886], ["O", 0.1042, 0.6241, 0.4114], ["O", 0.8149, 0.7172, 0.4397], ["Si", 0.5446, 0.8554, 0.8601], ["P", 0.4826, 0.9269, 0.487], ["O", 0.2549, 0.3183, 0.9258], ["O", 0.2425, 0.3559, 0.5225], ["O", 0.2788, 0.8838, 0.6268], ["O", 0.0022, 0.7314, 0.9485], ["P", 0.9558, 0.1841, 0.565], ["O", 0.8705, 0.5868, 0.7944], ["O", 0.7625, 0.4301, 0.6264], ["Si", 0.7483, 0.9168, 0.9156], ["Si", 0.6404, 0.4816, 0.6421], ["Si", 0.4896, 0.7527, 0.5464], ["O", 0.2519, 0.7665, 0.8469], ["O", 0.7563, 0.6539, 0.7344], ["O", 0.1045, 0.3529, 0.8785]]}, "definitions": "The barrier for holes is the channel's valence edge less the insulator's, and that for electrons is the insulator's conduction edge less the channel's. By our own rule, the glass's valence edge passes over one filled level for every 20 anions, which in oxides usually puts it 0.2 to 0.7 eV under the highest, and with nitrogen can put it further. Its conduction edge passes over up to as many empty levels that are spread over fewer than ten atoms.", "run_times": ["r²SCAN and HSE06 on the channel's crystal in our DFT code (8 atoms): 44 s on 16 vCPUs (Intel Xeon).", "melt, quench and vibrations of the glass with PET-MAD, 6 runs (117 atoms): 1,514 to 3,008 s each on 4 vCPUs (AMD EPYC, Intel Xeon).", "r²SCAN relaxation of the glass in our DFT code, 6 runs (117 atoms): 183 to 1,057 s each on 16 vCPUs (AMD EPYC).", "levels of the glass in our DFT code, once with HSE06 and twice with dielectric-dependent PBE0, 6 runs (117 atoms): 254 to 480 s each on 16 vCPUs (AMD EPYC).", "melt and quench of the insulator on the channel with PET-MAD, 10 runs (247 atoms): 1,294 to 3,708 s each on 16 vCPUs (AMD EPYC).", "r²SCAN relaxation of the stack in our DFT code, 10 runs (247 atoms): 324 to 929 s each on 16 vCPUs (AMD EPYC, Intel Xeon)."]}